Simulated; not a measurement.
{"formula": "TaCrSi4", "space_group": "C2/m", "property": "magnetic ground state among collinear orders", "method": {"name": "r²SCAN", "program": "dft", "known_error": "On metals of V to Ni other than oxides and halides in our tests, it told rightly whether a magnet has a net moment or is an antiferromagnet in 82 of 96, made strong magnets' net moments 14% too large on average, and gave moments to 13 of 22 that have no magnetic order. Its competing phases and elements may have used any of our builds. Put on one zero, their energies agreed within 0.13 meV per atom in nine of ten, but about one magnetic run in fifty ended in another state."}, "notes": ["The values leave out spin–orbit coupling.", "r²SCAN puts the magnetic metals Cr, Fe and Co too low in energy beside many of their compounds, so one that has been made can seem unstable, most of all where that element is among its competing phases."], "structure": {"cell": {"a": 8.44, "b": 3.147, "c": 6.391, "beta": 111.92}, "sites": [["Ta", "2a", 0, 0, 0], ["Cr", "2c", 0, 0, 0.5], ["Si", "4i", 0.3367, 0, 0.1856], ["Si", "4i", 0.3359, 0, 0.6547]], "relaxed_in": "r²SCAN", "starting_structure": "a calculated one from the Alexandria database"}, "values": {"magnetic_order": "none", "kind_of_order_is_decided_in_this_method": true, "net_moment_μB_per_formula_unit": 0.0}, "ground_state": {"method": "r²SCAN", "program": "dft", "energy_above_hull_meV_per_atom": 102}, "notes_on_the_results": {"notes": ["No lower state came from starting with parallel or opposed spins."]}}